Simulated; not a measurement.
{"formula": "Na3PaU2N6", "space_group": "C2/m", "property": "band gap", "method": {"name": "HSE06, without phonons or spin–orbit coupling", "program": "dft", "known_error": "We have no test on such magnets, and in our tests on four magnetic dioxides of actinides HSE06 missed the measured gap by 0.3 eV on average."}, "notes": ["HSE06 with spin–orbit coupling isn't set up here for magnets.", "Coordinates of k are in the reciprocal axes of the conventional cell.", "The remaining notes are on the crystal's structure and ground state.", "Few compounds of Pa have been made, so a missing competing phase is likelier than usual.", "A partly filled 5f shell has several states in r²SCAN, and a calculation can end in one that is up to 0.1 eV per atom above the lowest, with another gap and another ranking of the magnetic orders. In our tests against measurement, r²SCAN bound U₂N₃ too strongly, by 0.12 to 0.15 eV per atom, though it had UN's formation energy right.", "The ground state's moments on uranium are the spins alone, without the orbital moments that spin–orbit coupling brings. The real moments on uranium, and their order, may be quite different, or they may vanish.", "r²SCAN puts the filled 5f levels of uranium too high and the empty ones too low, so the real gap may be much wider than r²SCAN's.", "The ground state's two gaps alone don't show whether spin–orbit coupling has inverted the bands.", "r²SCAN can choose the wrong magnetic order, or give one to a crystal that really has none."], "structure": {"cell": {"a": 6.127, "b": 10.613, "c": 5.984, "beta": 109.94}, "sites": [["Na", "2a", 0, 0, 0], ["Na", "4g", 0, 0.3299, 0], ["Pa", "2d", 0, 0.5, 0.5], ["U", "4h", 0, 0.1666, 0.5], ["N", "4i", 0.2245, 0, 0.6834], ["N", "8j", 0.2292, 0.3318, 0.683]], "relaxed_in": "r²SCAN", "starting_structure": "a calculated one from the Alexandria database"}, "values": {"band_gap_eV": 3.0, "gap_type": "indirect, but nearly direct", "valence_top_at": "zone-boundary point k = (0.5, 0.5, 0)", "conduction_bottom_at": "Γ", "least_direct_gap_eV": 3.01, "least_direct_gap_at": "zone-boundary point k = (0.5, 0.5, 0)", "band_gap_with_spin_orbit_eV": null}, "ground_state": {"method": "r²SCAN", "program": "dft", "energy_above_hull_meV_per_atom": 0, "band_gap_eV": 1.1, "band_gap_with_spin_orbit_eV": 0.84, "magnetic_order": "antiferromagnetic"}, "notes_on_the_results": {"notes": ["Spin–orbit coupling, which is left out, splits the 5f bands of protactinium and uranium, and may change this gap markedly."]}, "run_times": {"this_property": ["HSE06 single point with band energies, 2 runs (12 atoms, 36 k-points, bands at 3 k-points, spin-polarised): 2.2 to 3.8 min each on 16 vCPUs (Intel Xeon).", "PBEsol+U single point, 2 runs (12 atoms, 20 k-points, spin-polarised): 11 to 27 s each on 4 vCPUs.", "PBEsol+U search for the lowest filling of the orbitals (12 atoms, 20 k-points, spin-polarised, light settings): 15 s on 4 vCPUs (AMD EPYC).", "Together these used 99 vCPU-minutes."]}}